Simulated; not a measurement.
{"step": "Ir(EtCp)* → Ir(cyclo[C(CHCH3)CHCHCHCH])* + H*", "abbreviations": {"EtCp": "ethylcyclopentadienyl, C7H9"}, "face": "Ir(111)", "about": "Part of a network of reactions for the thermal atomic layer deposition of Ir on itself. The slab was cut from the crystal at rev-vdW-DF2's lattice (a = 3.859 Å), and is 11.1 Å thick, with its lowest 67% of atoms held. In rev-vdW-DF2's tests of this slab with Cl, CO and an adatom, a finer k-mesh than the energies' moved an energy of adsorption by up to 0.02 eV (1.0%), a wider cell (where the site was the same) by 0.05 eV (2.3%), and more held layers by 0.06 eV (2.9%), where the percentages are of those energies' mean size.", "method": "Plane-wave PAW DFT in our DFT code. rev-vdW-DF2 made the structures and vibrations, from starts that learned potentials proposed, and r²SCAN+rVV10, optB88-vdW and RPBE are single points on those structures. optB88-vdW is close kin to rev-vdW-DF2, so their agreement shows little, and RPBE has no dispersion, so it binds large fragments too weakly. A star marks what is adsorbed. Each fragment is alone in its cell on a clean face, where a film that grows is crowded and rough. Energies are electronic, with no zero-point energy unless they say so. The slab is Ir96, with its lowest 64 atoms held, in a cell of 1.03 nm² by 30 Å, with a dipole correction. Its k-mesh is 2×2 shifted for structures and 3×3 shifted for energies, which are extrapolated from a Gaussian smearing of 0.2 eV. Each energy had a search for lower electronic states. rev-vdW-DF2's also tested for a magnet, and the other methods have spin only where it found one. Wavenumbers are with the slab held still, so by the reduced mass the stretch of a bond to one of its atoms is too low, by up to about half where that atom is much the lighter. Reactants and products are each at their lowest found, and apart, from runs that aren't among those timed here. Atoms count as bonded within 1.22 times the sum of their covalent radii plus 0.1 Å, and hollows of different stacking aren't told apart.", "search": "The learned potential PET-MAD began 18 scans and 40 guesses with the bonds half made, and refined the lowest, which it also tried at 24 other places. Another learned potential climbed from 32 copies of the lowest tops. DFT tried 4 of the lowest paths, and a lower one may exist. Moves between sites and conformers are taken to be faster than the step. One calculator jumped between all these structures, which is the likely cause of any warning on its trajectory's energy.", "known_errors": ["Against 15 barriers of small molecules on Ru, Rh, Ir and NiAl, derived from measurements (three are those of functionals that match molecular beams, one of them RPBE), the mean absolute error was 0.41 eV (46% of the mean size) in rev-vdW-DF2, 0.50 (55%) in r²SCAN+rVV10, 0.35 (39%) in optB88-vdW and 0.16 (18%) in RPBE. On average rev-vdW-DF2 put the 7 from the gas 0.56 eV (77%) too low, the 5 splittings on the surface 0.29 eV (31%) too low and the 3 recombinations 0.28 eV (22%) too high. In rev-vdW-DF2, 29 differences between them of over 0.2 eV (0.87 on average) were 58% off, and 86% had the right sign. So rev-vdW-DF2 missed our pass mark (0.2 eV and 25%, with differences under 50% off and 85% right in sign). RPBE met it. Trends between faces are barely tested. No measured case had a halogen, a precursor or a large ligand, or was on Mo or a silicide.", "In all 26 whole reactions that were checked against tabulated enthalpies (of metal halides, carbonyls and RuO₄), all four methods put the way from the gaseous precursor to the film too far uphill, by a mean 1.6 to 1.9 eV a molecule (47% to 57% of the mean size). Their spread doesn't show this error, and how it's shared among the steps is unknown.", "A random 162 steps were searched again on PET-MAD alone, about three times as hard and from another seed. In rev-vdW-DF2 its top was over 0.1 eV lower (about 14% of a typical barrier) in 24, and that much higher in 11. Only 10 of the lower ones were converged saddles that lead to the products, and those were at most 0.5 eV lower.", "As a test of the program alone, VASP made r²SCAN+rVV10 single points on the same structures for 1099 steps of smaller fragments without spin. Its barriers differed from our DFT code's by a mean 0.004 eV (0.6% of their mean size), and by at most 0.03."], "outcome": "The top is a saddle that was converged on DFT's forces, with a negative curvature along its mode. DFT relaxations from its two sides gave the structures before and after it. Those could stop at 0.05 eV/Å, so either may be a shelf and no true minimum.", "top_above_the_reactants_eV": {"rev-vdW-DF2": 0.78, "r²SCAN+rVV10": 0.83, "optB88-vdW": 0.81, "RPBE": 0.95, "range": "0.17 eV, 20% of their mean size (0.05 eV without RPBE)"}, "reaction_energy_eV": {"rev-vdW-DF2": 0.16, "r²SCAN+rVV10": 0.04, "optB88-vdW": 0.23, "RPBE": 0.61, "range": "0.57 eV, 219% of their mean size (0.19 eV without RPBE)", "signs": "agree"}, "rates": {"about": "By transition-state theory, at kT/h over the highest in free energy of the top and the two sides, with no tunnelling, diffusion or count of equivalent paths. Where two fragments meet, a constant is per site, and is to be multiplied by both coverages. The adsorbate's atoms vibrate harmonically on a rigid slab, with imaginary modes and those under 50 cm⁻¹ raised to that, which understates the entropy of what is loosely bound.", "°C": [200, 300, 400], "forward": {"rev-vdW-DF2_zero_point_change_to_the_top_eV": -0.17, "rev-vdW-DF2_prefactor_over_the_top_at_300_°C_per_s": "2.2e+12", "log10_rate_constant_per_s": {"rev-vdW-DF2": [5.8, 7.0, 7.9], "r²SCAN+rVV10": [5.3, 6.6, 7.5], "optB88-vdW": [5.5, 6.8, 7.7], "RPBE": [4.0, 5.5, 6.6], "range": [1.8, 1.5, 1.3], "range_without_RPBE": [0.5, 0.4, 0.4]}}, "backward": {"rev-vdW-DF2_zero_point_change_to_the_top_eV": -0.04, "rev-vdW-DF2_prefactor_over_the_top_at_300_°C_per_s": "1.9e+13", "log10_rate_constant_per_s": {"rev-vdW-DF2": [7.0, 8.2, 9.0], "r²SCAN+rVV10": [5.3, 6.7, 7.7], "optB88-vdW": [7.5, 8.6, 9.3], "RPBE": [10.1, 10.7, 11.1], "range": [4.8, 4.0, 3.4], "range_without_RPBE": [2.2, 1.9, 1.6]}}}, "in_rev-vdW-DF2": {"apart": {"Ir(EtCp)*": "Ir to 3 Ir", "Ir(cyclo[C(CHCH3)CHCHCHCH])*": "Ir to 3 Ir; C to 1 Ir", "H*": "H to 1 Ir"}, "along_the_path": {"before": {"eV_against_the_top_on_the_structures_mesh": -0.8, "parting_C6–H8_Å": 1.11, "bonded": "Ir to 3 Ir"}, "top": {"eV_against_the_top_on_the_structures_mesh": 0.0, "parting_C6–H8_Å": 1.87, "bonded": "Ir to 3 Ir; H to 1 Ir"}, "after": {"eV_against_the_top_on_the_structures_mesh": -0.07, "parting_C6–H8_Å": 2.6, "bonded": "Ir to 3 Ir; H to 1 Ir"}}, "at_the_top": {"bonds_to_the_slab_Å": {"Ir1–Ir(s)": [2.5, 2.55, 2.58], "H8–Ir(s)": [1.65]}, "own_bonds_Å": {"C2–C6": 1.49, "Ir1–C9": 2.33, "C6–C9": 1.4, "Ir1–C10": 2.2, "C9–C10": 1.46, "Ir1–C12": 2.23, "C10–C12": 1.43, "Ir1–C14": 2.21, "C12–C14": 1.44, "Ir1–C16": 2.19, "C9–C16": 1.46, "C14–C16": 1.43}, "bader_charge_e": 0.28, "bader_charges_e": {"Ir1": 0.25, "C2": 0.03, "C6": -0.0, "C9": -0.04, "C10": -0.09, "C12": -0.08, "C14": -0.08, "C16": -0.1}, "work_function_eV": {"clean": 5.75, "with_it": 4.23}, "d_band_centre_of_the_bonded_atoms_when_clean_eV": -2.13, "largest_move_of_a_slab_atom_Å": 0.1, "wavenumbers_cm-1": "169i 42 55 69 74 114 125 142 175 208 307 321 373 452 529 548 587 616 626 721 796 805 821 861 880 883 952 994 1014 1037 1041 1072 1173 1240 1287 1330 1351 1366 1389 1410 1422 1450 1677 2896 2936 3015 3072 3135 3139 3147 3155", "structure_Å": "Ir1 0.00 0.00 1.99; C2 3.89 0.56 3.62; H3 3.87 -0.34 2.99; H4 4.73 1.19 3.28; H5 4.10 0.23 4.65; C6 2.60 1.31 3.55; H7 2.62 2.40 3.61; H8 2.72 1.61 1.71; C9 1.36 0.69 3.75; C10 0.05 1.34 3.74; H11 -0.11 2.41 3.65; C12 -0.97 0.35 3.96; H13 -2.03 0.54 4.05; C14 -0.34 -0.94 3.97; H15 -0.84 -1.89 4.07; C16 1.07 -0.75 3.75; H17 1.81 -1.54 3.69; Ir(s) -1.40 -0.75 0.05; Ir(s) 1.47 -0.75 0.05; Ir(s) 0.04 1.71 0.06; Ir(s) 2.80 1.67 0.06"}}, "run_times": ["a search for a fragment's poses with the learned potential PET-MAD (113 atoms): 381 s on 16 vCPUs (AMD EPYC).", "a search for a step's saddles with the learned potential PET-MAD (113 atoms): 1,484 s on 16 vCPUs (AMD EPYC).", "rev-vdW-DF2 search for a saddle and its ends in our DFT code, with the learned potential PET-MAD choosing the steps, 2 runs (113 atoms): 1,039 to 1,829 s each on 16 vCPUs (AMD EPYC).", "rev-vdW-DF2 relaxation of a slab in our DFT code (96 atoms): 58 s on 16 vCPUs (AMD EPYC).", "rev-vdW-DF2 single point on a slab in our DFT code, with a search for lower electronic states, 3 runs (96 to 113 atoms): 37 to 637 s each on 16 vCPUs (AMD EPYC).", "r²SCAN+rVV10 single point on a slab in our DFT code, with a search for lower electronic states, 2 runs (96 to 113 atoms): 276 to 406 s each on 16 vCPUs (AMD EPYC).", "optB88-vdW single point on a slab in our DFT code, with a search for lower electronic states, 2 runs (96 to 113 atoms): 70 to 115 s each on 16 vCPUs (AMD EPYC).", "RPBE single point on a slab in our DFT code, with a search for lower electronic states, 2 runs (96 to 113 atoms): 52 to 86 s each on 16 vCPUs (AMD EPYC).", "searches for saddles and their ends with a learned potential, and not DFT (113 atoms): 17 s on one shared H100.", "rev-vdW-DF2 force constants of an adsorbate by finite differences in our DFT code, 3 runs (113 atoms): 849 to 1,391 s each on 16 vCPUs (AMD EPYC)."]}